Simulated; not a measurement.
{"formula": "Rb4Ce3HfSe8", "space_group": "R-3m", "property": "plasma frequency and Fermi velocity", "method": {"name": "r²SCAN+rVV10", "program": "The DFT code and BoltzTraP2 26.3.1", "known_error": "In our tests on 28 metals, its plasma frequencies missed the measured ones by 13% in the median and were mostly too high, most of all in the magnets Fe and FeSn, at 1.7 and 2.6 times the measured."}, "notes": ["BoltzTraP2 interpolated the bands from 146 irreducible k-points. The sums over the Fermi surface are at 300 K, without spin–orbit coupling. The plasma frequency is Drude's, unscreened. All electrons are taken to have one mean free path λ, which isn't calculated. Correlations that make electrons heavier are left out.", "These are the figures of the magnetic order that is given, and can change much with that order.", "Where Ce's 4f states lie at the Fermi level, their correlation can make the real velocity and plasma frequency far lower.", "The remaining notes are on the crystal's structure and ground state.", "r²SCAN leaves the 4f electron of trivalent Ce at the Fermi level, which can make an insulator a metal. A partly filled 4f shell has several states in r²SCAN, and a calculation can end in one that is up to 0.1 eV per atom above the lowest.", "r²SCAN+rVV10 can give a metal moments that are too large, or that the real one lacks, and can choose the wrong order."], "caution": "The crystal's structure or ground state is in some doubt; see the notes after the results.", "values": {"plasma_frequency_eV": 1.07, "rms_fermi_velocity_1e5_m_per_s": 1.69, "resistivity_times_mean_free_path_1e-16_ohm_m2": 77.5, "lowest_plasma_frequency_eV": 0.91, "highest_plasma_frequency_eV": 1.14, "resistivity_times_mean_free_path_along_best_axis_1e-16_ohm_m2": 67.5, "resistivity_times_mean_free_path_along_worst_axis_1e-16_ohm_m2": 110, "spin_polarisation_of_current_percent": 57}, "structure": {"cell": {"a": 8.531, "c": 23.717}, "sites": [["Rb", "3a", 0, 0, 0], ["Rb", "9e", 0.5, 0, 0], ["Ce", "9d", 0.5, 0, 0.5], ["Hf", "3b", 0, 0, 0.5], ["Se", "6c", 0, 0, 0.2365], ["Se", "18h", 0.1538, 0.8462, 0.5656]], "relaxed_in": "r²SCAN+rVV10", "starting_structure": "a calculated one from the Alexandria database"}, "ground_state": {"method": "r²SCAN+rVV10", "program": "dft", "energy_above_hull_meV_per_atom": 46, "magnetic_order": "ferromagnetic", "kind_of_order_is_decided_in_this_method": false}, "notes_on_the_results": {"notes": ["The plasma frequency is 1.14 eV in the ab plane and 0.91 along c, with a root mean square of 1.07.", "The resistivity times λ is 67.5 × 10⁻¹⁶ Ω m² in the ab plane and 110 along c, with a harmonic mean of 77.5.", "The mean plasma frequency is 0.95 eV for the majority spin and 0.49 eV for the minority spin, which add in squares. In these sums the two spins have 0.42 and 0.06 states per eV and atom, with root-mean-square velocities of 1.60 and 2.15 × 10⁵ m/s. With one relaxation time, the current's spin polarisation is 57%, in favour of the majority spin.", "The remaining notes are on the crystal's structure and ground state.", "The magnetic order is undecided, since the lowest states are too close to rank with confidence."]}, "run_times": {"this_property": ["r²SCAN+rVV10 single point with band energies, 5 runs (16 atoms, 8×8×8 k-mesh, spin-polarised): from 4.3 min (bands at 28 k-points) to 16 min (bands at 320 k-points) on 16 vCPUs, summing to 39 min.", "BoltzTraP2, band interpolation and Boltzmann transport, 3 runs (16 atoms, 14 bands): from 3 s (28 irreducible k-points) to 4 s (146 irreducible k-points) on 4 vCPUs, summing to 10 s.", "Together these used 10 vCPU-hours."]}}